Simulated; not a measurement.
{"formula": "CaMnOSe", "space_group": "Cmc2_1", "property": "Bader charges", "method": {"name": "r²SCAN, with Bader's analysis of the density", "program": "our DFT code", "known_error": "In our tests on over 100 crystals, our DFT code's and VASP's mean charges of an element differed by 0.01 e in the median, and by about 0.3 e at most, in perchlorates, where our DFT code's match a calculation with all the electrons."}, "notes": ["A Bader charge is not an oxidation state: in a salt it's usually smaller, and in an alloy it also counts how the atoms share the space.", "Our own script averages the atoms' charges, and gives any maximum of the density on a bond between two like atoms of a non-metal or metalloid to those atoms.", "The remaining notes are on the crystal's structure and ground state.", "r²SCAN can choose the wrong magnetic order, or give one to a crystal that really has none."], "caution": "The crystal's structure or ground state is in some doubt; see the notes after the results.", "structure": {"cell": {"a": 3.882, "b": 13.528, "c": 5.949}, "sites": [["Ca", "4a", 0, 0.1629, 0], ["Mn", "4a", 0, 0.4504, 0.1204], ["O", "4a", 0, 0.4262, 0.4495], ["Se", "4a", 0, 0.162, 0.4951]], "relaxed_in": "r²SCAN", "starting_structure": "a calculated one from the Open Quantum Materials Database"}, "values": {"mean_charges_e": {"Ca": 1.54, "Mn": 1.25, "O": -1.43, "Se": -1.37}, "mean_basin_volumes_Å3": {"Ca": 13.3, "Mn": 13.6, "O": 16.1, "Se": 35.0}}, "ground_state": {"method": "r²SCAN", "program": "our DFT code", "energy_above_hull_meV_per_atom": 0, "magnetic_order": "antiferromagnetic"}, "notes_on_the_results": {"notes": ["The remaining notes are on the crystal's structure and ground state.", "Without a U, the gap in r²SCAN of a compound with moments on an open d shell can be several times too narrow."]}, "run_times": {"this_property": ["Our DFT code, r²SCAN single point with Bader charges (16 atoms, 150 k-points, spin-polarised): 38 s on 16 vCPUs (AMD EPYC)."]}}